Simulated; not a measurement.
{"formula": "C14H20CaO2", "space_group": "Fdd2", "property": "Bader charges", "method": {"name": "r²SCAN+rVV10, with Bader's analysis of the density", "program": "our DFT code", "known_error": "In our tests on over 100 crystals, our DFT code's and VASP's mean charges of an element differed by 0.01 e in the median, and by about 0.3 e at most, in perchlorates, where our DFT code's match a calculation with all the electrons."}, "notes": ["Sites are numbered by element in the order of the structure's list, and are given only where an element's atoms differ by 0.05 e or more.", "A Bader charge is not an oxidation state: in a salt it's usually smaller, and in an alloy it also counts how the atoms share the space.", "Our own script averages the atoms' charges, and gives any maximum of the density on a bond between two like atoms of a non-metal or metalloid to those atoms.", "The remaining notes are on the crystal's structure and ground state.", "In a crystal of molecules, the gap in r²SCAN+rVV10 was typically 35 to 45% narrower than by G₀W₀ in our tests."], "values": {"mean_charges_e": {"Ca": 1.52, "H": 0.04, "C": 0.0, "O": -1.15}, "charges_of_unlike_sites_e": {"C1": 0.47, "C2": -0.18, "C3": -0.19, "C4": -0.18, "C5": -0.2, "C6": 0.43, "C7": -0.18}, "mean_basin_volumes_Å3": {"Ca": 12.9, "H": 6.7, "C": 10.8, "O": 13.0}}, "structure": {"cell": {"a": 13.443, "b": 21.622, "c": 8.993}, "sites": [["Ca", "8a", 0, 0, 0.0067], ["H", "16b", 0.0112, 0.2666, 0.1728], ["H", "16b", 0.0635, 0.3166, 0.437], ["H", "16b", 0.0368, 0.0528, 0.5545], ["H", "16b", 0.0666, 0.3392, 0.0051], ["H", "16b", 0.0854, 0.3757, 0.6792], ["H", "16b", 0.0744, 0.1497, 0.1684], ["H", "16b", 0.0882, 0.1428, 0.7039], ["H", "16b", 0.1149, 0.499, 0.1481], ["H", "16b", 0.0903, 0.4796, 0.8426], ["H", "16b", 0.1119, 0.1271, 0.8959], ["C", "16b", 0.0425, 0.0226, 0.6521], ["C", "16b", 0.0509, 0.2438, 0.2617], ["C", "16b", 0.0787, 0.27, 0.3999], ["C", "16b", 0.0837, 0.1819, 0.2593], ["C", "16b", 0.1182, 0.4193, 0.6459], ["C", "16b", 0.1098, 0.1074, 0.7843], ["C", "16b", 0.1214, 0.4738, 0.7326], ["O", "16b", 0.0374, 0.0589, 0.7848]], "relaxed_in": "r²SCAN+rVV10", "starting_structure": "a measured one from the Crystallography Open Database"}, "ground_state": {"method": "r²SCAN+rVV10", "program": "our DFT code", "energy_above_hull_meV_per_atom": 217, "magnetic_order": "none"}, "notes_on_the_results": {"notes": ["The remaining notes are on the crystal's structure and ground state.", "Its volume ends 7% smaller than in the measured structure from which it began. The calculation leaves out thermal and zero-point expansion."]}, "run_times": {"this_property": ["Our DFT code, r²SCAN+rVV10 single point with Bader charges (74 atoms, 63 k-points): 41 s on 16 vCPUs (AMD EPYC)."]}}